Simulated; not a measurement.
{"formula": "Ba2PdAu3In4", "space_group": "P-4m2", "property": "optical response and colour of a metal", "method": {"name": "r²SCAN", "program": "dft", "known_error": "In our tests on 21 metals, its reflectance near 633 nm missed the measured one by 4 percentage points in the median, but by 19 to 28 in copper, TiN and AuAl₂, and in an earlier test by 38 in VN."}, "notes": ["The spectrum is that of independent particles, without local fields or spin–orbit coupling. The free electrons' damping isn't calculated, but taken as 0.1 eV. The transitions between bands are smeared by 0.1 eV, and their lifetimes, which would smooth peaks and dips, are left out.", "A reflectance is a flat surface's at normal incidence, and the colour is that of its mirror reflection in daylight. They and ε are means over polarisations. The film is free-standing and has that mean ε, and the sunlight is AM1.5G. The sphere is far smaller than the wavelength, and a value for a range is a mean over photon energy.", "r²SCAN puts the filled d bands of Au too high, so any transitions from them begin too low, in a true metal by some tenths of an eV.", "The lowest plasmon is taken as the first energy at which ε₁ rises through zero with an ε₂ under 2, or under 5 if that zero is sharp. The strongest peak of energy loss can lie far higher. Over 8 eV ε₁ often grazes zero, so the plasmon can be many eV wide, and another zero could have counted. Its energy hasn't been tested against measurement."], "values": {"unscreened_plasma_energy_of_free_electrons_eV": 4.26, "least_unscreened_plasma_energy_over_polarisations_eV": 3.47, "polarisation_of_plasmon_and_onset": "across c", "lowest_plasmon_eV": 9.85, "interband_onset_eV": null, "reflectance_percent": {"450 nm": 54, "550 nm": 68, "633 nm": 72, "650 nm": 72}, "permittivity_at_633_nm": {"ε1": -15, "ε2": 15}, "interband_ε2": {"0.5 eV": 73, "0.75 eV": 45, "1 eV": 35, "1.25 eV": 30, "1.5 eV": 25, "2 eV": 14, "3 eV": 5.8, "5 eV": 5.6}, "plasmonic_quality_−ε1/ε2_at_633_nm": 0.96, "colour_CIELAB": {"L*": 86, "a*": 0, "b*": 12, "C*": 12}, "sunlight_absorbed_by_an_opaque_piece_percent": 34, "daylight_through_a_10_nm_film_percent": 35, "width_of_hyperbolic_range_eV": 0.0, "absorption_of_a_small_sphere_in_water_um2_per_um3": {"400 to 700 nm": 28, "700 to 1350 nm": 4.7}, "mean_interband_ε2_from_800_to_2500_nm": 39}, "structure": {"cell": {"a": 4.853, "c": 11.031}, "sites": [["Ba", "2g", 0, 0.5, 0.2412], ["Pd", "1a", 0, 0, 0], ["Au", "1b", 0.5, 0.5, 0], ["Au", "2g", 0, 0.5, 0.6334], ["In", "1c", 0.5, 0.5, 0.5], ["In", "1d", 0, 0, 0.5], ["In", "2g", 0, 0.5, 0.8857]], "relaxed_in": "r²SCAN", "starting_structure": "a calculated one from the Alexandria database"}, "ground_state": {"method": "r²SCAN", "program": "dft", "energy_above_hull_meV_per_atom": 10, "magnetic_order": "none"}, "notes_on_the_results": {"notes": ["The free electrons' plasma energy is 4.26 eV (4.6 across c and 3.5 along c). The plasmon is given for light polarised across c, where the crystal conducts best. With the transitions between bands, the lowest plasmon lies at 9.85 eV, where that polarisation's ε₁ rises through zero and ε₂, with the free electrons' part, is 1.3.", "Up to 8 eV, the mean ε₂ of the transitions between bands has a local peak of 6.5 at 4.0 eV. For light polarised across c, the ε₂ of the transitions between bands is already over 1 at 0.3 eV, the lowest energy that is looked at, so no onset is given. A clear window, in which it stays under 1 just above the plasmon, is looked for only where the plasmon lies under 5 eV.", "The absorption of a small sphere of it in water has no strong, clear peak between 0.5 and 5 eV, but rises to 76 μm² per μm³ by 5 eV. The sphere's plasmon needs ε₁ near −3.5 and a small ε₂.", "From 3.28 eV to 3.97 eV, ε₁ is negative for one polarisation and positive for another, and that is the widest of several such stretches. But to count as hyperbolic it has to be larger in size than ε₂ in both, and no such range is 0.05 eV wide. Within that stretch it comes nearest at 3.62 eV, where ε is −1.4 + 4.9i across c and 1.8 + 6.2i along c."]}, "run_times": {"this_property": ["r²SCAN single point with independent-particle optics (10 atoms, 256 k-points, 128-point k-mesh for the optics, 164 bands, k·p interpolation between the k-points): 3.0 min on 4 vCPUs (AMD EPYC)."]}}